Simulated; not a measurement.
{"fragment": "CO2", "formula": "CO2", "covered_by": "CO*, 6 in the cell, or 5.6 a nm²", "face": "Rh(211)", "about": "Part of a network of reactions for the thermal atomic layer deposition of Rh on itself. The slab was cut from the crystal at rev-vdW-DF2's lattice (a = 3.811 Å), and is 8.4 Å thick, with its lowest 50% of atoms held. It has (111) terraces three atoms wide, between (100) steps. In rev-vdW-DF2's tests of this slab with Cl, CO and an adatom, a finer k-mesh than the energies' moved an energy of adsorption by up to 0.02 eV (1.3%), a wider cell (where the site was the same) by 0.006 eV (0.4%), and more held layers by 0.03 eV (1.7%), where the percentages are of those energies' mean size. The clean slab has no moment in rev-vdW-DF2, but r²SCAN+rVV10 has a magnetic state that is 2 meV an atom lower, which isn't used.", "method": "Plane-wave PAW DFT in our DFT code. rev-vdW-DF2 made the structures and vibrations, from starts that learned potentials proposed, and r²SCAN+rVV10, optB88-vdW and RPBE are single points on those structures. optB88-vdW is close kin to rev-vdW-DF2, so their agreement shows little. RPBE has no dispersion, so it binds large fragments too weakly, to the slab and to each other. A star marks what is adsorbed. Energies are electronic, with no zero-point energy unless they say so. PET-MAD ran with D3 dispersion. The slab is Rh72, with its lowest 36 atoms held, in a cell of 1.07 nm² by 25 Å, with a dipole correction. Its k-mesh is 2×2 shifted for structures and 3×3 for energies, which are extrapolated from a Gaussian smearing of 0.2 eV. Each energy had a search for lower electronic states. rev-vdW-DF2's also tested for a magnet, and the other methods have spin only where it found one. In a bond or a structure the slab's atoms are marked (s) and the layer's (l), and z is from the slab's highest atom under the layer alone. Atoms count as bonded within 1.22 times the sum of their covalent radii plus 0.1 Å, and hollows of different stacking aren't told apart. Wavenumbers are with the slab held still, so by the reduced mass the stretch of a bond to one of its atoms is too low, by up to about half where that atom is much the lighter. The layer is held still too, so the stretch of a heavy atom's bond to one of its light atoms can be several times too low. The layer's copies are spectators, and whatever the equation names is added to them. Every structure has that same count, which stay whole on the slab but are arranged anew, and its energy is taken against the layer alone, as its own search arranged it, which needn't be the lowest way. What is added can squeeze the spectators into the rest of a small cell, which can cost more than on a wide face at this coverage. Only a metal atom that is added, bare or in a complex, may bond to spectators, and not if one of its ligands is their like. Any other bond to one counts as another species, and so as another step. Whether such a layer would form, or last at a process's temperature, isn't tested here.", "the_layer_alone_in_rev-vdW-DF2": {"copies_by_their_bonds": {"C to 2 Rh": 6}}, "known_errors": ["Against 9 binding energies of H, O and small molecules on Ru, Rh and Ir, derived from measurements, the mean absolute error was 0.33 eV (29% of the mean size) in rev-vdW-DF2, 0.49 (43%) in r²SCAN+rVV10, 0.33 (29%) in optB88-vdW and 0.29 (25%) in RPBE. In rev-vdW-DF2, all of them were too strong. RPBE's error is mostly that of NH₃ and two alkanes, which it binds too weakly or not at all. In rev-vdW-DF2, 7 differences between them of over 0.2 eV (0.61 on average) were 25% off, and 100% had the right sign. So rev-vdW-DF2 missed our pass mark (0.2 eV and 25%, with differences under 50% off and 85% right in sign). Trends between faces are barely tested. No measured case had a halogen, a precursor or a large ligand, or was on Mo or a compound.", "That check is of clean faces. Among spectators only two values were checked, water's binding among O on Ru and CO's barrier to burning among O on Rh (with 0.44 of a layer, against the measured 0.5), and the mean absolute error was 0.18 eV (20% of the mean size) in rev-vdW-DF2, 0.33 (37%) in r²SCAN+rVV10, 0.18 (21%) in optB88-vdW and 0.27 (30%) in RPBE. These are too few for a pass.", "A lower arrangement may exist. A fragment that is no step's reactant has seldom had such a start.", "Of 161 random states and tops on covered faces, a search twice as long from another seed found one lower by over 0.1 eV for 29 (18%), by 1.12 eV at most, and only a higher one for 25. It found one for 1 of the 2 that had none.", "In 14 random cases with no spin in the narrower cells, VASP's r²SCAN+rVV10 gave the saddles' heights over their two ends within 0.008 eV of this program's on average (1.0% of their mean size), and 0.04 eV at worst."], "search": "The learned potential PET-MAD relaxed 68 starts, and then 32 changes to the lowest. Another learned potential relaxed the lowest again. DFT relaxed 5 of the proposed structures.", "reaction": "CO2(g) → CO2*", "its_energy_eV": {"covered": {"rev-vdW-DF2": -0.31, "r²SCAN+rVV10": -0.42, "optB88-vdW": -0.41, "RPBE": 0.1, "range": "0.52 eV, 168% of their mean size (0.11 eV without RPBE)", "signs": "differ, but only by RPBE's"}, "clean": {"rev-vdW-DF2": -0.69, "r²SCAN+rVV10": -1.05, "optB88-vdW": -0.61, "RPBE": 0.37}}, "rise_from_the_clean_face_eV": {"rev-vdW-DF2": 0.37, "r²SCAN+rVV10": 0.62, "optB88-vdW": 0.21, "RPBE": -0.27, "range": "0.89 eV, 242% of their mean size (0.41 eV without RPBE)", "signs": "differ, but only by RPBE's"}, "in_rev-vdW-DF2": {"bonded": "no bond to the slab", "bonded_on_the_clean_face": "O to 1 Rh; C to 3 Rh; O to 2 Rh", "bonds_to_the_slab_Å": "none, and the nearest contact is 2.77 Å", "own_bonds_Å": {"O1–C2": 1.18, "C2–O3": 1.16}, "bader_charge_e": -0.01, "bader_charges_e": {"O1": -1.13, "C2": 2.18, "O3": -1.05}, "work_function_eV": {"the_layer_alone": 6.62, "with_it": 6.56}, "wavenumbers_cm-1": "19 25 48 57 75 622 627 1314 2339", "to_the_nearest_spectators_Å": ["O1–O(l) 3.35", "O1–O(l) 3.36", "C2–O(l) 3.46"], "structure_Å": "O1 0.00 0.00 1.76; C2 0.17 0.22 2.90; O3 0.34 0.43 4.03; O(l) -3.31 0.24 2.24; O(l) 0.90 -3.20 2.24; O(l) -0.53 3.59 2.56"}, "notes": ["CO2* is bound differently on the clean face (O to 1 Rh; C to 3 Rh; O to 2 Rh), so the two faces' values are of unlike states."], "run_times": ["a search for a fragment's layers with the learned potential PET-MAD (116 atoms): 4,606 s on 16 vCPUs (AMD EPYC).", "anneals by molecular dynamics, and relaxations with a learned potential, and not DFT (84 atoms): 106 s on one shared H100.", "relaxations with a learned potential, and not DFT, 2 runs (84 to 87 atoms): 2 to 4 s each on one shared H100.", "rev-vdW-DF2 relaxation of a slab in our DFT code, 9 runs (84 to 87 atoms): 151 to 359 s each on 16 vCPUs (AMD EPYC, Intel Xeon).", "rev-vdW-DF2 single point on a slab in our DFT code, with a search for lower electronic states, 4 runs (84 to 87 atoms): 34 to 1,250 s each on 16 vCPUs (AMD EPYC, Intel Xeon).", "a search for a fragment's poses with the learned potential PET-MAD (75 atoms): 389 s on 16 vCPUs (AMD EPYC).", "a search for a fragment's poses among spectators with the learned potential PET-MAD (87 atoms): 493 s on 16 vCPUs (AMD EPYC).", "r²SCAN+rVV10 single point on a slab in our DFT code, with a search for lower electronic states, 2 runs (84 to 87 atoms): 245 to 304 s each on 16 vCPUs (AMD EPYC).", "optB88-vdW single point on a slab in our DFT code, with a search for lower electronic states, 2 runs (84 to 87 atoms): 88 to 94 s each on 16 vCPUs (AMD EPYC).", "RPBE single point on a slab in our DFT code, with a search for lower electronic states, 2 runs (84 to 87 atoms): 44 to 53 s each on 16 vCPUs (AMD EPYC).", "rev-vdW-DF2 force constants of an adsorbate by finite differences in our DFT code (87 atoms): 431 s on 16 vCPUs (AMD EPYC)."]}